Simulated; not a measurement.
{"formula": "Zn4B6O12Te", "space_group": "I-43m", "property": "spin–orbit splittings at the band edges", "method": {"name": "r²SCAN with spin–orbit coupling", "program": "dft", "known_error": "In our tests on 11 semiconductors with no atom heavier than tellurium, r²SCAN's split-off energies were typically 5% under the measured ones (in Carrier and Wei, arXiv:cond-mat/0403409), while its gaps are usually too narrow, and its spin splittings have had only one test against measurement (Sakano et al., arXiv:1205.3005)."}, "notes": ["The bands, and so the gap, were made self-consistent with spin–orbit coupling, with no atom moved.", "The remaining notes are on the crystal's structure and ground state.", "The gap in r²SCAN is typically 20 to 30% too narrow, by our tests.", "With spin–orbit coupling a gap in r²SCAN is usually too narrow, so it needn't be nearer the real one than the gap without."], "values": {"r²SCAN_gap_without_the_coupling_eV": 5.12, "r²SCAN_gap_with_the_coupling_eV": 5.0, "valence_top_at": "Γ", "conduction_bottom_at": "Γ", "valence_split_off_energy_eV": 0.36, "valence_spin_splitting_meV": 0, "conduction_spin_splitting_meV": 0, "conduction_spin_splitting_coefficient_α_eV_Å": "under 0.05"}, "structure": {"cell": {"a": 7.751}, "sites": [["Zn", "8c", 0.1872, 0.1872, 0.1872], ["B", "12d", 0.25, 0.5, 0], ["O", "24g", 0.145, 0.145, 0.4334], ["Te", "2a", 0, 0, 0]], "relaxed_in": "r²SCAN", "starting_structure": "a guess, made by putting other elements into another crystal's structure, and relaxing or resizing it with learned potentials"}, "ground_state": {"method": "r²SCAN", "program": "dft", "energy_above_hull_meV_per_atom": 1, "magnetic_order": "none"}, "notes_on_the_results": {"notes": ["Without the coupling, the valence edge at Γ is a threefold level. With it, the edge there is fourfold, counting spins, and a twofold level lies 359 meV lower, which is the split-off energy.", "Without the coupling, the conduction edge isn't a threefold level that lies clear of the other bands, so it gets no split-off energy.", "Spins at the valence edge: the band's two branches lie within 1 meV of each other. At Γ the level is fourfold, or nearly, so no one linear coefficient describes it.", "Spins at the conduction edge: the band's two branches lie within 1 meV of each other. Near Γ they have no splitting that is linear in k, or one with a coefficient under 0.05 eV Å."]}, "run_times": {"this_property": ["r²SCAN+SOC single point with band energies (23 atoms, 4×4×4 k-mesh, with a search for the band edges over many further k-points): 31 s on 16 vCPUs (AMD EPYC)."]}}